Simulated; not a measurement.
{"formula": "Ho2Te5O13", "space_group": "P-1", "property": "effective masses", "method": {"name": "r²SCAN+rVV10 without spin–orbit coupling or phonons, as the bare bands' conductivity masses, averaged over each edge's carriers at 300 K", "program": "Our DFT code and BoltzTraP2 26.3.1", "known_error": "We have no test with 4f electrons in the core, and in our tests against HSE06 with spin–orbit coupling, r²SCAN's mean masses were 8% off for the electrons of 12 semiconductors and 13% off for the holes of nine, which were mostly too light."}, "notes": ["A carrier's mass is the harmonic mean over directions.", "The distance to the next band is the least at one k-point, among the states within 0.1 eV of the edge.", "Spin–orbit coupling on its heavy atoms can change the masses markedly.", "Real 4f levels, which are left out, can lie within the gap, and then take the place of a band edge.", "Coordinates of k are in the reciprocal axes of the conventional cell.", "The remaining notes are on the crystal's structure and ground state.", "Ho is calculated as trivalent, with its 4f electrons held in the core, so their moment and levels are left out. Its PAW file is pslibrary's, regenerated with an added f projector that was set by agreement with VASP.", "The gap in r²SCAN+rVV10 is usually too narrow, but the 4f levels that are left out, above all Pr's and Tb's, can really lie inside a wide gap, and make the real one narrower still.", "The ground state's values with spin–orbit coupling are our DFT code's without it, plus the changes that VASP finds in r²SCAN, since our DFT code can't add it with our PAW files that hold 4f electrons in the core."], "structure": {"cell": {"a": 6.902, "b": 8.561, "c": 10.459, "alpha": 88.79, "beta": 86.68, "gamma": 74.96}, "sites": [["Ho", "2i", 0.0028, 0.2648, 0.2634], ["Ho", "2i", 0.4477, 0.4714, 0.3203], ["Te", "2i", 0.1248, 0.3468, 0.6065], ["Te", "2i", 0.1565, 0.8056, 0.1355], ["Te", "2i", 0.2737, 0.395, 0.9813], ["Te", "2i", 0.2916, 0.8808, 0.4706], ["Te", "2i", 0.4332, 0.9043, 0.8036], ["O", "2i", 0.0452, 0.35, 0.0637], ["O", "2i", 0.0599, 0.8196, 0.533], ["O", "2i", 0.0616, 0.0177, 0.1924], ["O", "2i", 0.0629, 0.2682, 0.7804], ["O", "2i", 0.1229, 0.4903, 0.394], ["O", "2i", 0.2359, 0.4959, 0.6844], ["O", "2i", 0.3113, 0.7342, 0.7907], ["O", "2i", 0.3317, 0.7411, 0.269], ["O", "2i", 0.3324, 0.2241, 0.2779], ["O", "2i", 0.3359, 0.5138, 0.1151], ["O", "2i", 0.3422, 0.9841, 0.6246], ["O", "2i", 0.4602, 0.1925, 0.0173], ["O", "2i", 0.4656, 0.6726, 0.4969]], "relaxed_in": "r²SCAN+rVV10", "starting_structure": "a measured one from the Crystallography Open Database"}, "values": {"electron_mass_mₑ": 1.3, "electron_masses_by_direction_mₑ": {"at 13° from [01−1]": 0.86, "at 19° from [110]": 1.4, "at 22° from [1−1−1]": 2.0}, "electron_mass_within_layers_mₑ": 1.5, "electron_density_of_states_mass_mₑ": 1.3, "effective_density_of_conduction_states_at_300_K_per_cm3": 3.7e+19, "conduction_bottom_at": "zone-boundary point k = (0, 0.5, 0.5)", "distance_to_the_next_conduction_band_eV": 0.17, "hole_mass_mₑ": 2.4, "hole_masses_by_direction_mₑ": {"at 9° from [101]": 1.2, "at 9° from the normal to the ac plane": 4.2, "at 22° from [10−1]": 5.6}, "hole_mass_within_layers_mₑ": 3.0, "hole_density_of_states_mass_mₑ": 3.6, "effective_density_of_valence_states_at_300_K_per_cm3": 1.7e+20, "valence_top_at": "zone-boundary point k = (0.5, 0, 0)", "distance_to_the_next_valence_band_eV": 0.1}, "ground_state": {"method": "r²SCAN+rVV10", "program": "our DFT code", "energy_above_hull_meV_per_atom": 6, "magnetic_order_without_4f_moments": "none"}, "run_times": {"this_property": ["Our DFT code, r²SCAN+rVV10 single point with band energies, 6 runs (40 atoms, 18 k-points): from 12 s (bands at 1 k-point) to 2.5 min (bands at 320 k-points) on 16 vCPUs (AMD EPYC), summing to 7.9 min.", "BoltzTraP2, band interpolation and Boltzmann transport (40 atoms, 7 bands, 574 irreducible k-points): 5 s on 4 vCPUs (AMD EPYC).", "Together these used 2.1 vCPU-hours."]}}